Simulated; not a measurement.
{"formula": "CsVP2S7", "space_group": "C2", "property": "infrared spectrum", "method": {"name": "r²SCAN, from the harmonic vibrations at Γ and the Born charges, with those charges from Berry phases, and with the electronic permittivity in HSE06", "program": "dft", "known_error": "In our tests of r²SCAN on 200 measured infrared and Raman lines of 41 crystals, half of the frequencies were within 1.6% and nine in ten within 7%, soft ones worst, but no intensity was compared with a measurement; none of those tests was on a magnet."}, "notes": ["In our tests HSE06's electronic permittivity was 5% below the measured one in MnO, and 7 to 25% below PBEsol+U's in four oxides.", "By symmetry, the optical modes are 14A + 16B, seen in both Raman and infrared spectra.", "Only a few kinds of bond are examined in naming a mode's motion, so it may also stretch others.", "The lines are at their harmonic, transverse frequencies. Stability away from Γ wasn't calculated. Intensities are areas, averaged over directions and for a mole of the formula as it's written. A relative one has the largest as 100. Brackets give the direction of the field that is absorbed. Only the main shares of the kinetic energy are given.", "The remaining notes are on the crystal's structure and ground state.", "r²SCAN can choose the wrong magnetic order, or give one to a crystal that really has none."], "caution": "The crystal's structure or ground state is in some doubt; see the notes after the results.", "values": {"infrared_active_lines": 30, "strongest_line_cm-1": 592, "its_intensity_km_per_mol": 950, "total_intensity_km_per_mol": 4444, "highest_polar_longitudinal_frequency_cm-1": 625, "lines": [{"frequency_cm-1": 30, "symmetry": "B (⊥ b)", "relative_intensity": 1, "raman_active": true, "kinetic_energy": "S 53%, Cs 39%"}, {"frequency_cm-1": 32, "symmetry": "A (∥ b)", "relative_intensity": 1, "raman_active": true, "kinetic_energy": "Cs 71%, S 18%"}, {"frequency_cm-1": 57, "symmetry": "B (⊥ b)", "relative_intensity": 0, "raman_active": true, "kinetic_energy": "Cs 67%, S 18%"}, {"frequency_cm-1": 80, "symmetry": "B (⊥ b)", "relative_intensity": 8, "raman_active": true, "kinetic_energy": "S 91%", "motion": "turns P₂S₇ groups"}, {"frequency_cm-1": 98, "symmetry": "B (⊥ b)", "relative_intensity": 4, "raman_active": true, "kinetic_energy": "S 67%, Cs 28%"}, {"frequency_cm-1": 110, "symmetry": "A (∥ b)", "relative_intensity": 0, "raman_active": true, "kinetic_energy": "S 89%", "motion": "bends P₂S₇ groups"}, {"frequency_cm-1": 117, "symmetry": "B (⊥ b)", "relative_intensity": 12, "raman_active": true, "kinetic_energy": "S 56%, V 24%, P 19%"}, {"frequency_cm-1": 121, "symmetry": "A (∥ b)", "relative_intensity": 0, "raman_active": true, "kinetic_energy": "S 88%", "motion": "bends P₂S₇ groups"}, {"frequency_cm-1": 158, "symmetry": "A (∥ b)", "relative_intensity": 0, "raman_active": true, "kinetic_energy": "S 82%, P 18%", "motion": "bends P₂S₇ groups"}, {"frequency_cm-1": 160, "symmetry": "B (⊥ b)", "relative_intensity": 0, "raman_active": true, "kinetic_energy": "S 74%, V 19%", "motion": "bends P₂S₇ groups"}, {"frequency_cm-1": 170, "symmetry": "A (∥ b)", "relative_intensity": 12, "raman_active": true, "kinetic_energy": "S 52%, V 34%", "motion": "bends P₂S₇ groups"}, {"frequency_cm-1": 193, "symmetry": "B (⊥ b)", "relative_intensity": 16, "raman_active": true, "kinetic_energy": "S 64%, V 22%", "motion": "bends P₂S₇ groups"}, {"frequency_cm-1": 204, "symmetry": "B (⊥ b)", "relative_intensity": 0, "raman_active": true, "kinetic_energy": "S 89%", "motion": "bends P₂S₇ groups"}, {"frequency_cm-1": 205, "symmetry": "A (∥ b)", "relative_intensity": 0, "raman_active": true, "kinetic_energy": "S 86%", "motion": "bends P₂S₇ groups"}, {"frequency_cm-1": 224, "symmetry": "A (∥ b)", "relative_intensity": 0, "raman_active": true, "kinetic_energy": "S 96%", "motion": "bends P₂S₇ groups"}, {"frequency_cm-1": 246, "symmetry": "B (⊥ b)", "relative_intensity": 33, "raman_active": true, "kinetic_energy": "S 55%, V 25%, P 20%", "motion": "bends P₂S₇ groups"}, {"frequency_cm-1": 250, "symmetry": "B (⊥ b)", "relative_intensity": 0, "raman_active": true, "kinetic_energy": "S 64%, V 20%, P 16%", "motion": "bends P₂S₇ groups"}, {"frequency_cm-1": 251, "symmetry": "A (∥ b)", "relative_intensity": 34, "raman_active": true, "kinetic_energy": "S 60%, V 33%", "motion": "bends P₂S₇ groups"}, {"frequency_cm-1": 267, "symmetry": "B (⊥ b)", "relative_intensity": 59, "raman_active": true, "kinetic_energy": "S 83%", "motion": "bends P₂S₇ groups"}, {"frequency_cm-1": 300, "symmetry": "A (∥ b)", "relative_intensity": 6, "raman_active": true, "kinetic_energy": "S 89%", "motion": "bends P₂S₇ groups"}, {"frequency_cm-1": 307, "symmetry": "A (∥ b)", "relative_intensity": 4, "raman_active": true, "kinetic_energy": "S 81%, P 19%", "motion": "bends P₂S₇ groups"}, {"frequency_cm-1": 323, "symmetry": "B (⊥ b)", "relative_intensity": 2, "raman_active": true, "kinetic_energy": "S 65%, V 35%", "motion": "stretches V–S"}, {"frequency_cm-1": 386, "symmetry": "B (⊥ b)", "relative_intensity": 39, "raman_active": true, "kinetic_energy": "S 74%, P 25%", "motion": "stretches P–S antisymmetrically"}, {"frequency_cm-1": 398, "symmetry": "A (∥ b)", "relative_intensity": 0, "raman_active": true, "kinetic_energy": "S 90%", "motion": "stretches P–S symmetrically"}, {"frequency_cm-1": 452, "symmetry": "B (⊥ b)", "relative_intensity": 26, "raman_active": true, "kinetic_energy": "S 75%, P 25%", "motion": "stretches P–S"}, {"frequency_cm-1": 521, "symmetry": "A (∥ b)", "relative_intensity": 11, "raman_active": true, "kinetic_energy": "P 55%, S 45%", "motion": "stretches P–S symmetrically"}, {"frequency_cm-1": 576, "symmetry": "A (∥ b)", "relative_intensity": 2, "raman_active": true, "kinetic_energy": "P 59%, S 39%", "motion": "stretches P–S antisymmetrically"}, {"frequency_cm-1": 580, "symmetry": "B (⊥ b)", "relative_intensity": 59, "raman_active": true, "kinetic_energy": "P 60%, S 38%", "motion": "stretches P–S antisymmetrically"}, {"frequency_cm-1": 592, "symmetry": "A (∥ b)", "relative_intensity": 100, "raman_active": true, "kinetic_energy": "P 63%, S 36%", "motion": "stretches P–S antisymmetrically"}, {"frequency_cm-1": 594, "symmetry": "B (⊥ b)", "relative_intensity": 34, "raman_active": true, "kinetic_energy": "P 58%, S 39%", "motion": "stretches P–S antisymmetrically"}]}, "structure": {"cell": {"a": 8.649, "b": 9.667, "c": 6.937, "beta": 97.58}, "sites": [["Cs", "2a", 0, 0, 0], ["V", "2b", 0, 0.6051, 0.5], ["P", "4c", 0.1977, 0.2492, 0.5785], ["S", "2b", 0, 0.1166, 0.5], ["S", "4c", 0.132, 0.4215, 0.7095], ["S", "4c", 0.1614, 0.6317, 0.2326], ["S", "4c", 0.1895, 0.7666, 0.6596]], "relaxed_in": "r²SCAN", "starting_structure": "a measured one from the Crystallography Open Database"}, "ground_state": {"method": "r²SCAN", "program": "dft", "energy_above_hull_meV_per_atom": 0, "magnetic_order": "antiferromagnetic"}, "notes_on_the_results": {"notes": ["The Born charges, as means over directions and each element's atoms, are 1.43 for Cs, 2.87 for V, 2.82 for P and −1.42 for S. A line's dipole needn't follow from the mean Born charges, since their principal values run from 1.19 to 1.75 for Cs, from 0.91 to 4.39 for V, from 1.02 to 4.72 for P and from −3.00 to −0.46 for S.", "The remaining notes are on the crystal's structure and ground state.", "Its volume ends 5% larger than in the measured structure from which it began, which is beyond the usual error.", "Without a U, the gap in r²SCAN of a compound with moments on an open d shell can be several times too narrow."]}, "run_times": {"this_property": ["r²SCAN finite-difference Γ-point phonons with their ground state, 2 runs (22 atoms, spin-polarised): 9.7 min (40 k-points) and 50 min (168 k-points) on 16 vCPUs.", "r²SCAN single point with Berry-phase polarisation, 34 runs (22 atoms, 120 k-points, spin-polarised): 35 s to 3.3 min each on 16 vCPUs, summing to 47 min.", "HSE06 single point (22 atoms, 16 k-points, spin-polarised): 53 s on 16 vCPUs (Intel Xeon).", "HSE06 DFPT permittivity and Born charges with their ground state (22 atoms, 16 k-points, further k-points of its own for the field's response, spin-polarised): 7.4 min on 32 vCPUs (AMD EPYC).", "Together these used 33 vCPU-hours."]}}